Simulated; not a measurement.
{"defect": "N in place of Si", "passivant": "H", "place": "2.6 Å into the Si from interface 1, Si(001) under nitrided SiO₂", "stack": "nitrided SiO₂ on Si(001)", "series": ["H beside N on the Si site of Si in a stack of nitrided SiO₂ on Si(001), by its depth at interface 1, Si(001) under nitrided SiO₂"], "model": "The clean cell has 262 atoms and is 12.2 × 12.2 Å in the plane. It repeats 18 Å of Si and 12 Å of amorphous SiO₂, with no vacuum. In the plane the Si has r²SCAN's lattice constant (a = 5.444 Å). The film is one small, fully bonded network of about 2.3 g/cm³, which stands in for the glass. It has six N atoms near interface 1 and three near interface 2, but its band edges and permittivity are taken as the pure oxide's. The channel's atoms with one, two and three bonds to O or N number 4, 4 and 2 at interface 1, and 4, 6 and 1 at interface 2. The cell is one of 48 networks that were annealed by switching bonds under a model of springs, with five H atoms on chosen sorts of site. The learned potential PET-MAD relaxed the lowest, and r²SCAN chose among eight for a low energy, a clean gap, a small field in the channel and a usual density. The cell was aged until 47 anneals and pushes with PET-MAD proposed nothing that r²SCAN put 0.01 eV lower. r²SCAN then relaxed its atoms and its period. A real interface has many local structures, and this is only one.", "method": "Plane-wave PAW DFT in our DFT code, with waves that fade out about a cutoff of 510 eV and end at 561, the one k-point (¼, ¼, ¼) and 0.01 eV of Gaussian smearing. The meta-GGA r²SCAN and the screened hybrid HSE06 each relaxed all the atoms, at a fixed lattice. The learned potential PET-MAD, which knows no charge, relaxed 141 starts of the bare defect and 82 with the passivant, and proposed their forms. Rough neutral single points, and then the relaxed states' orbitals, suggested which charges could be stable with the Fermi level between about -0.3 and 1.4 eV on HSE06's scale below. No charge past ±4 was tried, nor past ±2 in a cell that differs from the clean one only by an O atom or an added H. r²SCAN relaxed the likeliest forms, and any that were built by rule, with the charge +1, 0, −1, −2 or −3 when bare and +2, +1, 0, −1 or −2 with the passivant. In each charge that the bare defect or the passivated one held, it also relaxed any new form among the lowest two that another learned potential found from those forms and 32 or more distortions. For the bare and the passivated defect that search had two rounds, whose starts and forms are counted together, repeats included. The second had more and other distortions, and handed up to twice as many forms to r²SCAN. HSE06 relaxed the lowest of them, and further starts. Each charge's lowest state was then solved again with a free spin and a search for lower electronic states. A charge counts only if it stays at the defect, and its periodic images are removed by this study's own solution of Komsa and Pasquarello's model for layered dielectrics. The single points are only of the charges that HSE06 holds. So small a cell can't show a shallow level. A layer's band edges are calculated apart, in the same functional on a k-mesh, and lined up by the potential at its inner atoms. They are the bulk material's, and lack a thin layer's confinement, though a monolayer's are those of the lone sheet. A crystal's have r²SCAN's shift from spin–orbit coupling, which nothing else has, and a glass's lie in the tails of its bands. No energy has vibrations or temperature.", "known_errors": "Against 10 measured activation energies of H₂'s reaction with dangling bonds and of the H's loss, with zero-point terms, HSE06 was 0.35 eV off on average (16% of their size). That missed our marks, but beat predicting no change between like cases. The others' mean misses were: HISS 0.36 eV (17%), r²SCAN 0.39 eV (18%). At the Si and Ge of a channel, its barriers counted from H₂ in the gas were on average 0.33 eV too low (21%), and its energies to free an H atom 0.48 eV too high (18%). Some of the measured barriers count from H₂ dissolved in the oxide, which could move that first error by 0.1 eV (6%) either way. Those are all in Si, SiGe, SiC or SiO₂, and no other material's, passivant's or step's energy was checked. r²SCAN's anharmonic X–H stretches were on average 2.6% from 12 measured ones, some of them on free surfaces. That failed our check, as it did no better between like cases than predicting no change. Against 10 measured levels of dangling bonds at Si and SiC under SiO₂, HSE06 was 0.58 eV off on average (28% of the gap). That failed our check, as it did no better between like cases than predicting no change. On Si its +1/0 levels were on average 0.31 eV too low (28%), and its 0/−1 levels 0.13 eV too high (12%). On SiC those of a C adatom over a second-layer C, which may not be the measured centre, were 2.01 eV too high (62%). Against 46 measured levels of main-group defects in bulk crystals, placed in the middle of such stacks' channels, HSE06 gave a value for 43, and was 0.13 eV off on average (7% of the gap). That missed our marks, but beat predicting no change between like cases. Against 24 measured levels of transition metals placed likewise, HSE06 was 0.18 eV off on average (13% of the gap). That passed our check. Against 9 measured levels in insulators, which are less surely assigned, HSE06 gave a value for 7, and was 0.54 eV off on average (8% of the insulator's calculated gap), mostly too low. That missed our marks, but beat predicting no change between like cases. Against 36 measured valence offsets at insulators, HSE06 was 0.73 eV off on average (36% of their size), mostly too low. That missed our marks, but beat predicting no change between like cases. HSE06's isotropic hyperfine couplings were a median of 22% from 9 measured ones. That missed our marks, but beat predicting no change between like cases. A 4×4 k-mesh moved r²SCAN's formation energies of seven defects by up to 0.03 eV (about 1%) in a stack on Si that is 12 Å wide, and a Si vacancy's by 0.18 eV (about 5%) in one of 11 Å. The search for forms had one round unless the method says two, and it can miss a lower one, above all in a glass. After one round, a harder search put some charge over 0.1 eV lower in r²SCAN in 18 of 70 random defects, by 0.55 eV on average (19% of those formation energies) and up to 1.3. After two, a third round did so in 8 of 50 others, by 0.47 eV on average (23% of those formation energies) and up to 1.0. A state with fewer than two unpaired electrons had our DFT code's light search for lower electronic states, and its standard one lowered none of 180 such states. In 139 defects, VASP's r²SCAN levels on the same structures differed by 0.02 eV on average (0.8% of the first layer's HSE06 gap). In 73 cases drawn at random, a wider search from another seed found a passivated form over 0.1 eV lower in r²SCAN for 21, by up to 3.44 eV (74% of its binding energy). In 69 cases, VASP's r²SCAN binding energy on the same structures differed by 0.03 eV on average (0.5%).", "notes": ["In HSE06's charge +2, +1 and 0 the passivant isn't bonded to N263, as it is in the rest. A level between the two sorts moves the passivant, which may have a barrier.", "The lone interstitial: In HSE06's charge +1 it brings the new bonds Si70–H263 and Si72–H263. In HSE06's charge −1 it brings the new bond Si72–H263.", "At a level outside the gap of Si, one of the two charges would in time give its carrier to those bands. It stays at the defect here, since this thin cell's gap is wider or its own atoms hold it.", "Bare: In HSE06 these atoms have left their sites in the clean stack, by up to 2.7 Å: in charge +1, −1 and −2, Si114 and O235; in charge 0, N263 and Si114. The energies and levels of such a charge include that rearrangement.", "Bare: In charge 0 the atoms ended in different forms in HSE06 and r²SCAN, so part of their difference is one of structure.", "Bare: In HSE06's charge +1 the defect's rebonding has left Si104 short of a bond, about 4 Å away and 4.1 Å into the Si from interface 1, Si(001) under nitrided SiO₂. A carrier on such an atom counts as staying at the defect, but the place given and the model of the images don't follow it there. ", "With the passivant: In HSE06 these atoms have left their sites in the clean stack, by up to 2.5 Å: in charge +2, +1 and 0, N263 and Si114; in charge −1 and −2, Si114 and O235. The energies and levels of such a charge include that rearrangement.", "With the passivant: In charge 0 the atoms ended in different forms in HSE06 and r²SCAN, so part of their difference is one of structure."], "conventions": "Edges, levels and orbitals count from each functional's own valence edge of Si, where that layer comes nearest to the bare defect, though a lone interstitial inside that layer counts from the edge at its own place. A built-in field makes that edge vary with depth, which moves any energy that changes the charge. A binding energy is what it takes to remove the passivant, and a reaction energy is negative where passivation gives energy off. An energy at an edge or at mid-gap has the Fermi level there in Si, and each defect in its lowest held charge. Atoms keep their numbers in the clean stack, added ones follow those, and z runs across the layers. Each near atom is at its periodic image nearest the defect, so a bond may cross the cell's edge. An IAO charge is an atom's charge in our DFT code's intrinsic atomic orbitals.", "band_edges_eV": {"HSE06": {"Si": {"valence": 0.0, "conduction": 1.13}, "amorphous SiO₂": {"valence": -3.82, "conduction": 3.66}}, "HISS": {"Si": {"valence": 0.0, "conduction": 1.41}, "amorphous SiO₂": {"valence": -4.31, "conduction": 4.23}}, "TASK": {"Si": {"valence": 0.0, "conduction": 1.0}, "amorphous SiO₂": {"valence": -3.62, "conduction": 4.87}}, "r²SCAN": {"Si": {"valence": 0.0, "conduction": 0.76}, "amorphous SiO₂": {"valence": -3.22, "conduction": 3.14}}, "G₀W₀ from HSE06, in the bulk crystal, on HSE06's scale, with no like correction to the defect's levels": {"known_error": "G₀W₀'s edges aren't shown to be better than the hybrids'. It has no vertex terms or vibrations, its gap of Si is 1.41 eV, or 26% over the 1.12 measured at room temperature, and a start from r²SCAN made seven crystals' gaps 6 to 15% narrower.", "Si": {"valence": -0.55, "conduction": 0.86}}}, "binding_energy_eV": {"against a free H atom": {"with both in charge +1": {"HSE06": 4.03, "HISS": 4.31, "r²SCAN": 3.95}, "with both in charge 0": {"HSE06": 3.74, "HISS": 3.93, "r²SCAN": 3.7}, "with both in charge −1": {"HSE06": 3.37, "HISS": 3.55, "r²SCAN": 3.3}, "with both in charge −2": {"HSE06": 3.17, "HISS": 3.21, "r²SCAN": 3.11}, "at the valence edge": {"HSE06": 4.03, "HISS": 4.32, "r²SCAN": 3.92}, "at mid-gap": {"HSE06": 3.74, "HISS": 3.93, "r²SCAN": 3.59}, "at the conduction edge": {"HSE06": 3.37, "HISS": 3.55, "r²SCAN": 3.3}}, "against interstitial H, as found at one place 8.6 Å into the Si": {"at the valence edge, where HSE06 gives that the charge +1": {"HSE06": 2.63, "r²SCAN": 2.65}, "at mid-gap, where HSE06 gives that the charge +1": {"HSE06": 2.91, "r²SCAN": 2.7}, "at the conduction edge, where HSE06 gives that the charge −1": {"HSE06": 2.43, "r²SCAN": 2.42}}}, "reaction_energy_at_mid-gap_eV": {"exchanging atoms with H₂ molecules": {"HSE06": -1.48, "HISS": -1.67, "r²SCAN": -1.25}}, "effect on the gap of Si": {"bare, it has a deep level in the gap; with the passivant, it has a deep level in the gap": ["HSE06", "HISS", "TASK", "r²SCAN"]}, "lowest_held_charges_as_the_Fermi_level_rises_through_that_gap": {"bare": {"HSE06": ["+1", "0", "−1"], "HISS": ["+1", "0", "−1"], "TASK": ["+1", "−1"], "r²SCAN": ["0", "−1"]}, "passivated": {"HSE06": ["+1", "0", "−1"], "HISS": ["+2", "+1", "0", "−1"], "TASK": ["+1", "0", "−1"], "r²SCAN": ["+1", "0", "−1"]}}, "charge_transition_levels_eV": {"bare": {"+1/0": {"HSE06": 0.11, "HISS": 0.28, "TASK": 0.11, "r²SCAN": -0.03}, "0/−1": {"HSE06": 0.58, "HISS": 0.85, "TASK": 0.02, "r²SCAN": 0.27}, "−1/−2": {"HSE06": 1.23, "HISS": 1.44, "TASK": 1.1, "r²SCAN": 0.95}}, "passivated": {"+2/+1": {"HSE06": -0.06, "HISS": 0.01, "TASK": -0.3, "r²SCAN": -0.25}, "+1/0": {"HSE06": 0.39, "HISS": 0.66, "TASK": 0.14, "r²SCAN": 0.22}, "0/−1": {"HSE06": 0.95, "HISS": 1.24, "TASK": 0.76, "r²SCAN": 0.66}, "−1/−2": {"HSE06": 1.43, "HISS": 1.77, "TASK": 1.36, "r²SCAN": 1.14}}}, "agreement_of_the_functionals": {"spread_of_the_binding_energy_at_mid-gap": "0.34 eV, or 9% of HSE06's binding energy", "all_give_the_reaction_with_the_elements_one_sign": true}, "bare_at_mid-gap_in_HSE06": [{"charge": "0", "net_spin_moment_mu_B": 1, "atoms": [{"atom": "N263", "bonds_angstrom": {"Si114": 1.739, "Si119": 1.858, "Si102": 1.867}, "bond_angles_degrees": [116.5, 117.1, 125.5], "iao_charge": -0.99}, {"atom": "Si104", "bonds_angstrom": {"Si95": 2.293, "Si113": 2.326, "Si93": 2.34}, "bond_angles_degrees": [108.8, 112.4, 113.8], "iao_charge": -0.05, "iao_charge_in_the_clean_stack": 0.0}, {"atom": "Si102", "bonds_angstrom": {"N263": 1.867, "Si91": 2.316, "Si111": 2.442}, "bond_angles_degrees": [97.9, 113.0, 115.3], "iao_charge": 0.4, "iao_charge_in_the_clean_stack": 0.0}, {"atom": "Si114", "bonds_angstrom": {"O235": 1.636, "O252": 1.664, "N263": 1.739, "Si125": 2.474}, "bond_angles_degrees": [95.6, 102.8, 104.3, 112.7, 113.1, 123.9], "iao_charge": 1.26, "iao_charge_in_the_clean_stack": -0.19}], "new_bonds_angstrom": {"Si102–N263": 1.87, "Si114–O235": 1.64, "Si114–O252": 1.66, "Si114–N263": 1.74, "Si119–N263": 1.86}, "broken_bonds_angstrom": {"Si102–Si114": 3.08, "Si104–Si114": 3.35}, "largest_move_of_a_host_atom_angstrom": {"within 5 Å": 1.57, "beyond": 0.27}, "hirshfeld_spins": {"Si104": 0.48}, "hyperfine_couplings_MHz": [{"atom": "Si104", "isotope": "Si-29", "isotropic": -247.3, "principal_values": [-374.7, -183.7, -183.4]}, {"atom": "N263", "isotope": "N-14", "isotropic": 8.0, "principal_values": [5.9, 6.0, 12.2]}, {"atom": "Si95", "isotope": "Si-29", "isotropic": 3.9, "principal_values": [-2.3, 6.1, 8.0]}, {"atom": "Si93", "isotope": "Si-29", "isotropic": 5.1, "principal_values": [0.7, 6.5, 8.0]}], "localised_orbitals": [{"eV": 1.11, "spin": "down", "filling": 0.0, "share_on_the_near_atoms": 0.52, "largest_shares": {"Si104": 0.32}}], "included_correction_for_periodic_images_eV": 0.0}], "passivated_in_HSE06": [{"charge": "+2", "net_spin_moment_mu_B": 0, "atoms": [{"atom": "N263", "bonds_angstrom": {"Si114": 1.742, "Si125": 1.807, "Si102": 1.884}, "bond_angles_degrees": [111.2, 113.2, 124.8], "iao_charge": -1.04}, {"atom": "H264", "bonds_angstrom": {"Si114": 1.578, "Si119": 1.708}, "bond_angles_degrees": [158.0], "iao_charge": -0.2}, {"atom": "Si102", "bonds_angstrom": {"N263": 1.884, "Si111": 2.418, "Si91": 2.418, "Si94": 2.435}, "bond_angles_degrees": [101.7, 105.2, 107.3, 108.7, 112.5, 120.5], "iao_charge": 0.39, "iao_charge_in_the_clean_stack": 0.0}, {"atom": "Si114", "bonds_angstrom": {"H264": 1.578, "O235": 1.591, "O252": 1.618, "N263": 1.742}, "bond_angles_degrees": [100.7, 101.3, 103.6, 110.9, 112.0, 124.6], "iao_charge": 1.59, "iao_charge_in_the_clean_stack": -0.19}, {"atom": "Si104", "bonds_angstrom": {"Si95": 2.291, "Si113": 2.303, "Si93": 2.331}, "bond_angles_degrees": [116.1, 117.5, 118.1], "iao_charge": 0.22, "iao_charge_in_the_clean_stack": 0.0}, {"atom": "Si125", "bonds_angstrom": {"O202": 1.615, "O234": 1.631, "N263": 1.807, "Si115": 2.385}, "bond_angles_degrees": [99.9, 103.9, 107.0, 108.7, 117.7, 118.1], "iao_charge": 1.35, "iao_charge_in_the_clean_stack": 1.07}], "new_bonds_angstrom": {"Si102–N263": 1.88, "Si114–O235": 1.59, "Si114–O252": 1.62, "Si114–N263": 1.74, "Si114–H264": 1.58, "Si119–H264": 1.71, "Si125–N263": 1.81}, "broken_bonds_angstrom": {"Si102–Si114": 3.21, "Si104–Si114": 3.7, "Si114–Si125": 2.96}, "largest_move_of_a_host_atom_angstrom": {"within 5 Å": 1.75, "beyond": 0.17}, "localised_orbitals": [{"eV": 0.12, "spin": "both", "filling": 0.0, "share_on_the_near_atoms": 0.55, "largest_shares": {"Si104": 0.39}}, {"eV": 0.58, "spin": "both", "filling": 0.0, "share_on_the_near_atoms": 0.61, "largest_shares": {"Si119": 0.23, "H264": 0.1, "Si129": 0.07, "Si114": 0.05}}], "included_correction_for_periodic_images_eV": 0.23}, {"charge": "+1", "net_spin_moment_mu_B": 1, "atoms": [{"atom": "N263", "bonds_angstrom": {"Si114": 1.737, "Si125": 1.784, "Si102": 1.858}, "bond_angles_degrees": [113.4, 115.0, 126.5], "iao_charge": -1.05}, {"atom": "H264", "bonds_angstrom": {"Si114": 1.578, "Si119": 1.714}, "bond_angles_degrees": [158.1], "iao_charge": -0.2}, {"atom": "Si104", "bonds_angstrom": {"Si95": 2.302, "Si113": 2.314, "Si93": 2.331}, "bond_angles_degrees": [111.0, 113.1, 113.7], "iao_charge": -0.06, "iao_charge_in_the_clean_stack": 0.0}, {"atom": "Si102", "bonds_angstrom": {"N263": 1.858, "Si111": 2.408, "Si91": 2.424, "Si94": 2.438}, "bond_angles_degrees": [101.0, 105.7, 106.1, 107.8, 113.8, 121.7], "iao_charge": 0.4, "iao_charge_in_the_clean_stack": 0.0}, {"atom": "Si114", "bonds_angstrom": {"H264": 1.578, "O235": 1.598, "O252": 1.619, "N263": 1.737}, "bond_angles_degrees": [100.6, 101.4, 104.1, 108.8, 109.9, 128.0], "iao_charge": 1.58, "iao_charge_in_the_clean_stack": -0.19}, {"atom": "Si125", "bonds_angstrom": {"O202": 1.616, "O234": 1.634, "N263": 1.784, "Si115": 2.39}, "bond_angles_degrees": [99.8, 103.8, 106.8, 108.3, 117.1, 119.3], "iao_charge": 1.35, "iao_charge_in_the_clean_stack": 1.07}], "new_bonds_angstrom": {"Si102–N263": 1.86, "Si114–O235": 1.6, "Si114–O252": 1.62, "Si114–N263": 1.74, "Si114–H264": 1.58, "Si119–H264": 1.71, "Si125–N263": 1.78}, "broken_bonds_angstrom": {"Si102–Si114": 3.21, "Si104–Si114": 3.5, "Si114–Si125": 2.97}, "largest_move_of_a_host_atom_angstrom": {"within 5 Å": 1.74, "beyond": 0.19}, "hirshfeld_spins": {"Si104": 0.49}, "hyperfine_couplings_MHz": [{"atom": "Si104", "isotope": "Si-29", "isotropic": -245.1, "principal_values": [-380.1, -178.0, -177.2]}, {"atom": "Si83", "isotope": "Si-29", "isotropic": -27.4, "principal_values": [-37.2, -23.1, -22.0]}, {"atom": "N263", "isotope": "N-14", "isotropic": 20.4, "principal_values": [17.5, 17.5, 26.1]}, {"atom": "Si95", "isotope": "Si-29", "isotropic": 11.0, "principal_values": [8.0, 11.7, 13.5]}], "localised_orbitals": [{"eV": 0.87, "spin": "down", "filling": 0.0, "share_on_the_near_atoms": 0.63, "largest_shares": {"Si119": 0.22, "H264": 0.11, "Si129": 0.07, "Si114": 0.05}}, {"eV": 0.88, "spin": "up", "filling": 0.0, "share_on_the_near_atoms": 0.62, "largest_shares": {"Si119": 0.23, "H264": 0.11, "Si129": 0.07, "Si114": 0.06}}, {"eV": 1.02, "spin": "down", "filling": 0.0, "share_on_the_near_atoms": 0.47, "largest_shares": {"Si104": 0.3}}], "included_correction_for_periodic_images_eV": 0.07}, {"charge": "0", "net_spin_moment_mu_B": 0, "atoms": [{"atom": "N263", "bonds_angstrom": {"Si114": 1.705, "Si125": 1.764, "Si104": 1.835}, "bond_angles_degrees": [96.2, 125.0, 135.6], "iao_charge": -1.06}, {"atom": "H264", "bonds_angstrom": {"Si102": 1.469}, "iao_charge": -0.08}, {"atom": "Si102", "bonds_angstrom": {"H264": 1.469, "Si91": 2.323, "Si111": 2.353, "Si94": 2.373}, "bond_angles_degrees": [101.0, 103.3, 107.9, 113.7, 114.2, 114.9], "iao_charge": 0.06, "iao_charge_in_the_clean_stack": 0.0}, {"atom": "Si114", "bonds_angstrom": {"O252": 1.596, "O235": 1.609, "N263": 1.705, "O234": 1.863}, "bond_angles_degrees": [84.6, 95.0, 110.6, 117.4, 120.3, 124.0], "iao_charge": 1.71, "iao_charge_in_the_clean_stack": -0.19}, {"atom": "Si104", "bonds_angstrom": {"N263": 1.835, "Si113": 2.349, "Si95": 2.366, "Si93": 2.45}, "bond_angles_degrees": [100.8, 102.5, 105.0, 106.7, 114.7, 125.5], "iao_charge": 0.41, "iao_charge_in_the_clean_stack": 0.0}], "new_bonds_angstrom": {"Si102–H264": 1.47, "Si104–N263": 1.84, "Si114–O234": 1.86, "Si114–O235": 1.61, "Si114–O252": 1.6, "Si114–N263": 1.71, "Si125–N263": 1.76}, "broken_bonds_angstrom": {"Si102–Si114": 4.52, "Si104–Si114": 3.14}, "largest_move_of_a_host_atom_angstrom": {"within 5 Å": 2.16, "beyond": 0.26}, "included_correction_for_periodic_images_eV": -0.01, "near_atoms_angstrom": {"N263": [0.59, -0.75, 0.48], "H264": [-0.59, 0.75, -0.48], "Si125": [1.58, 0.55, 1.14], "Si104": [0.68, -1.84, -0.99], "Si114": [-0.21, -1.13, 1.94], "Si102": [-0.85, 1.92, -1.33], "O202": [0.97, 2.03, 1.46], "O235": [-1.37, -0.23, 2.6], "O234": [1.19, -0.21, 2.75], "O252": [-0.44, -2.68, 2.27], "Si93": [-1.21, -2.42, -2.45], "Si94": [1.13, 2.4, -2.54], "Si95": [2.37, -1.28, -2.54], "Si119": [-3.46, -1.33, 0.28], "Si115": [3.63, 0.98, 0.09], "Si111": [-1.44, 3.59, 0.21], "Si91": [-2.6, 1.14, -2.64], "Si122": [0.61, 3.67, 1.39], "Si113": [1.32, -3.87, 0.0], "Si123": [-0.45, -4.17, 1.47]}}, {"charge": "−1", "net_spin_moment_mu_B": 1, "atoms": [{"atom": "N263", "bonds_angstrom": {"H264": 1.027, "Si114": 1.709, "Si119": 1.74}, "bond_angles_degrees": [106.0, 108.2, 142.1], "iao_charge": -1.02}, {"atom": "H264", "bonds_angstrom": {"N263": 1.027}, "iao_charge": 0.29}, {"atom": "Si104", "bonds_angstrom": {"Si95": 2.315, "Si93": 2.345, "Si113": 2.37}, "bond_angles_degrees": [105.8, 106.9, 109.6], "iao_charge": -0.09, "iao_charge_in_the_clean_stack": 0.0}, {"atom": "Si102", "bonds_angstrom": {"Si94": 2.349, "Si91": 2.351, "Si111": 2.41}, "bond_angles_degrees": [105.1, 106.8, 107.5], "iao_charge": -0.27, "iao_charge_in_the_clean_stack": 0.0}, {"atom": "Si114", "bonds_angstrom": {"O252": 1.637, "O235": 1.643, "N263": 1.709, "Si158": 2.358}, "bond_angles_degrees": [106.3, 106.8, 109.8, 110.2, 111.5, 112.1], "iao_charge": 1.29, "iao_charge_in_the_clean_stack": -0.19}, {"atom": "Si125", "bonds_angstrom": {"O202": 1.622, "O234": 1.627, "O235": 1.631, "Si115": 2.4}, "bond_angles_degrees": [100.9, 101.5, 103.5, 110.9, 112.0, 126.1], "iao_charge": 1.42, "iao_charge_in_the_clean_stack": 1.07}, {"atom": "Si158", "bonds_angstrom": {"O246": 1.639, "O191": 1.64, "O189": 1.652, "Si114": 2.358}, "bond_angles_degrees": [103.0, 104.4, 106.9, 109.0, 116.0, 118.1], "iao_charge": 1.38, "iao_charge_in_the_clean_stack": 1.83}, {"atom": "O235", "bonds_angstrom": {"Si125": 1.631, "Si114": 1.643}, "bond_angles_degrees": [148.3], "iao_charge": -0.91, "iao_charge_in_the_clean_stack": -0.92}], "new_bonds_angstrom": {"Si114–Si158": 2.36, "Si114–O235": 1.64, "Si114–O252": 1.64, "Si114–N263": 1.71, "Si119–N263": 1.74, "Si125–O235": 1.63, "N263–H264": 1.03}, "broken_bonds_angstrom": {"Si102–Si114": 4.11, "Si104–Si114": 3.78, "Si114–Si125": 3.15, "Si158–O235": 3.24}, "largest_move_of_a_host_atom_angstrom": {"within 5 Å": 2.44, "beyond": 0.26}, "hirshfeld_spins": {"Si104": 0.37, "Si102": 0.14}, "hyperfine_couplings_MHz": [{"atom": "Si104", "isotope": "Si-29", "isotropic": -440.5, "principal_values": [-532.1, -395.7, -393.8]}, {"atom": "Si102", "isotope": "Si-29", "isotropic": -256.8, "principal_values": [-289.1, -242.4, -239.0]}, {"atom": "Si111", "isotope": "Si-29", "isotropic": -29.0, "principal_values": [-37.2, -25.6, -24.2]}, {"atom": "Si113", "isotope": "Si-29", "isotropic": -19.9, "principal_values": [-26.7, -17.3, -15.6]}], "localised_orbitals": [{"eV": 0.37, "spin": "down", "filling": 1.0, "share_on_the_near_atoms": 0.59, "largest_shares": {"Si102": 0.26, "Si104": 0.11, "Si94": 0.04, "H264": 0.04}}, {"eV": 0.73, "spin": "up", "filling": 1.0, "share_on_the_near_atoms": 0.6, "largest_shares": {"Si102": 0.21, "Si104": 0.2, "Si111": 0.05, "Si113": 0.04}}], "included_correction_for_periodic_images_eV": 0.04}, {"charge": "−2", "net_spin_moment_mu_B": 0, "atoms": [{"atom": "N263", "bonds_angstrom": {"H264": 1.032, "Si114": 1.706, "Si119": 1.74}, "bond_angles_degrees": [105.3, 108.4, 141.5], "iao_charge": -1.03}, {"atom": "H264", "bonds_angstrom": {"N263": 1.032}, "iao_charge": 0.29}, {"atom": "Si102", "bonds_angstrom": {"Si91": 2.357, "Si94": 2.358, "Si111": 2.39}, "bond_angles_degrees": [104.7, 105.4, 106.6], "iao_charge": -0.32, "iao_charge_in_the_clean_stack": 0.0}, {"atom": "Si114", "bonds_angstrom": {"O235": 1.633, "O252": 1.634, "N263": 1.706, "Si158": 2.351}, "bond_angles_degrees": [103.8, 107.5, 110.8, 111.1, 111.5, 111.9], "iao_charge": 1.3, "iao_charge_in_the_clean_stack": -0.19}, {"atom": "Si104", "bonds_angstrom": {"Si95": 2.317, "Si93": 2.355, "Si113": 2.369}, "bond_angles_degrees": [101.5, 102.1, 103.6], "iao_charge": -0.27, "iao_charge_in_the_clean_stack": 0.0}, {"atom": "Si125", "bonds_angstrom": {"O202": 1.622, "O235": 1.623, "O234": 1.634, "Si115": 2.4}, "bond_angles_degrees": [100.7, 101.8, 102.9, 109.9, 111.5, 127.7], "iao_charge": 1.42, "iao_charge_in_the_clean_stack": 1.07}, {"atom": "Si158", "bonds_angstrom": {"O246": 1.643, "O191": 1.644, "O189": 1.655, "Si114": 2.351}, "bond_angles_degrees": [102.7, 104.3, 106.4, 110.0, 115.8, 118.1], "iao_charge": 1.37, "iao_charge_in_the_clean_stack": 1.83}, {"atom": "O235", "bonds_angstrom": {"Si125": 1.623, "Si114": 1.633}, "bond_angles_degrees": [153.9], "iao_charge": -0.91, "iao_charge_in_the_clean_stack": -0.92}], "new_bonds_angstrom": {"Si114–Si158": 2.35, "Si114–O235": 1.63, "Si114–O252": 1.63, "Si114–N263": 1.71, "Si119–N263": 1.74, "Si125–O235": 1.62, "N263–H264": 1.03}, "broken_bonds_angstrom": {"Si102–Si114": 4.07, "Si104–Si114": 3.67, "Si114–Si125": 3.17, "Si158–O235": 3.17}, "largest_move_of_a_host_atom_angstrom": {"within 5 Å": 2.41, "beyond": 0.26}, "localised_orbitals": [{"eV": 1.37, "spin": "both", "filling": 1.0, "share_on_the_near_atoms": 0.57, "largest_shares": {"Si104": 0.22, "Si102": 0.17, "Si111": 0.05, "Si113": 0.05}}], "included_correction_for_periodic_images_eV": 0.16}], "hydrogen's_vibrations_in_r²SCAN": {"charge": "0", "stretches_with_only_that_bond's_atoms_moving_per_cm": [{"bond": "Si102–H264", "length_angstrom": 1.469, "with_H": {"harmonic": 2322, "anharmonic_fundamental": 2259}, "with_D": {"harmonic": 1670, "anharmonic_fundamental": 1638}}], "harmonic_modes_of_its_H_with_all_other_atoms_held_per_cm": [578, 631, 2290], "their_zero_point_energy_eV": {"H": 0.217, "D": 0.153}}, "higher_forms_with_the_passivant": {"charge +2": {"r²SCAN": [{"eV_higher": 0.29, "net_spin_moment_mu_B": 0, "new_bonds_angstrom": {"Si102–N263": 1.88, "Si114–O234": 1.84, "Si114–O235": 1.6, "Si114–O252": 1.62, "Si114–N263": 1.74, "Si119–H264": 1.49, "Si125–N263": 1.77}, "broken_bonds_angstrom": {"Si102–Si114": 3.41, "Si104–Si114": 3.85}}, {"eV_higher": 0.96, "net_spin_moment_mu_B": 0, "new_bonds_angstrom": {"Si102–N263": 2.06, "Si104–N263": 2.0, "Si114–O235": 1.64, "Si114–O252": 1.65, "Si114–N263": 1.84, "N263–H264": 1.04}, "broken_bonds_angstrom": {"Si102–Si114": 3.41, "Si104–Si114": 3.08}}, {"eV_higher": 2.21, "net_spin_moment_mu_B": 0, "new_bonds_angstrom": {"Si114–Si158": 2.39, "Si114–O235": 1.66, "Si114–O252": 1.88, "Si114–N263": 1.61, "Si119–N263": 1.65, "Si125–O235": 1.65, "O252–H264": 0.97}, "broken_bonds_angstrom": {"Si102–Si114": 4.25, "Si104–Si114": 3.97, "Si114–Si125": 3.06, "Si158–O235": 3.44}}, {"eV_higher": 2.35, "net_spin_moment_mu_B": 0, "new_bonds_angstrom": {"Si114–Si158": 2.38, "Si114–O235": 1.68, "Si114–O252": 1.67, "Si114–N263": 1.63, "Si119–N263": 1.66, "Si125–O235": 1.64, "O246–H264": 0.97}, "broken_bonds_angstrom": {"Si102–Si114": 4.28, "Si104–Si114": 3.92, "Si114–Si125": 3.08, "Si158–O235": 3.34}}]}, "charge +1": {"r²SCAN": [{"eV_higher": 0.85, "net_spin_moment_mu_B": 1, "new_bonds_angstrom": {"Si102–N263": 2.06, "Si104–N263": 2.0, "Si114–O235": 1.64, "Si114–O252": 1.65, "Si114–N263": 1.84, "N263–H264": 1.03}, "broken_bonds_angstrom": {"Si102–Si114": 3.41, "Si104–Si114": 3.08}}, {"eV_higher": 1.18, "net_spin_moment_mu_B": 1, "new_bonds_angstrom": {"Si104–N263": 1.77, "Si114–O235": 1.65, "Si114–O252": 1.65, "Si114–N263": 1.72, "N263–H264": 1.03}, "broken_bonds_angstrom": {"Si102–Si114": 4.13, "Si104–Si114": 3.08}}, {"eV_higher": 2.14, "net_spin_moment_mu_B": 1, "new_bonds_angstrom": {"Si114–Si158": 2.36, "Si114–O235": 1.87, "Si114–O252": 1.64, "Si114–N263": 1.62, "Si119–N263": 1.66, "Si125–O235": 1.74, "O235–H264": 1.01}, "broken_bonds_angstrom": {"Si102–Si114": 4.48, "Si104–Si114": 4.0, "Si114–Si125": 3.36, "Si158–O235": 3.45}}, {"eV_higher": 2.28, "net_spin_moment_mu_B": 1, "new_bonds_angstrom": {"Si114–Si158": 2.38, "Si114–O235": 1.66, "Si114–O252": 1.87, "Si114–N263": 1.6, "Si119–N263": 1.65, "Si125–O235": 1.65, "O252–H264": 0.97}, "broken_bonds_angstrom": {"Si102–Si114": 4.14, "Si104–Si114": 3.96, "Si114–Si125": 3.08, "Si158–O235": 3.41}}, {"eV_higher": 2.35, "net_spin_moment_mu_B": 1, "new_bonds_angstrom": {"Si102–H264": 1.49, "Si110–N263": 1.84, "Si114–O235": 1.65, "Si114–O252": 1.65, "Si114–N263": 1.77, "Si119–N263": 1.73}, "broken_bonds_angstrom": {"Si99–Si110": 2.95, "Si102–Si114": 4.0, "Si104–Si114": 3.27, "Si114–Si125": 2.69}}, {"eV_higher": 2.45, "net_spin_moment_mu_B": 1, "new_bonds_angstrom": {"Si114–Si158": 2.37, "Si114–O235": 1.67, "Si114–O252": 1.66, "Si114–N263": 1.63, "Si119–N263": 1.66, "Si125–O235": 1.63, "O189–H264": 0.97}, "broken_bonds_angstrom": {"Si102–Si114": 4.16, "Si104–Si114": 3.93, "Si114–Si125": 3.1, "Si158–O235": 3.35}}, {"eV_higher": 2.49, "net_spin_moment_mu_B": 1, "new_bonds_angstrom": {"Si114–Si158": 2.38, "Si114–O235": 1.67, "Si114–O252": 1.67, "Si114–N263": 1.63, "Si119–N263": 1.66, "Si125–O235": 1.64, "O246–H264": 0.97}, "broken_bonds_angstrom": {"Si102–Si114": 4.16, "Si104–Si114": 3.92, "Si114–Si125": 3.09, "Si158–O235": 3.31}}]}, "charge 0": {"HSE06": [{"eV_higher": 0.03, "net_spin_moment_mu_B": 0, "new_bonds_angstrom": {"Si102–N263": 1.79, "Si114–O235": 1.68, "Si114–O252": 1.68, "Si114–N263": 1.82, "Si114–H264": 1.69, "Si119–H264": 1.6, "Si125–N263": 1.73}, "broken_bonds_angstrom": {"Si102–Si114": 3.2, "Si114–Si125": 3.0}}, {"eV_higher": 0.14, "net_spin_moment_mu_B": 0, "new_bonds_angstrom": {"Si114–Si158": 2.36, "Si114–O235": 1.65, "Si114–O252": 1.64, "Si114–N263": 1.71, "Si119–N263": 1.75, "Si125–O235": 1.64, "N263–H264": 1.02}, "broken_bonds_angstrom": {"Si102–Si114": 4.11, "Si104–Si114": 3.78, "Si114–Si125": 3.15, "Si158–O235": 3.27}}], "r²SCAN": [{"eV_higher": 0.05, "net_spin_moment_mu_B": 0, "new_bonds_angstrom": {"Si102–H264": 1.47, "Si104–N263": 1.84, "Si114–O234": 1.87, "Si114–O235": 1.61, "Si114–O252": 1.6, "Si114–N263": 1.71, "Si125–N263": 1.77}, "broken_bonds_angstrom": {"Si102–Si114": 4.53, "Si104–Si114": 3.15}}, {"eV_higher": 0.08, "net_spin_moment_mu_B": 0, "new_bonds_angstrom": {"Si114–Si158": 2.36, "Si114–O235": 1.65, "Si114–O252": 1.64, "Si114–N263": 1.72, "Si119–N263": 1.75, "Si125–O235": 1.64, "N263–H264": 1.02}, "broken_bonds_angstrom": {"Si102–Si114": 4.16, "Si104–Si114": 3.81, "Si114–Si125": 3.15, "Si158–O235": 3.27}}, {"eV_higher": 0.56, "net_spin_moment_mu_B": 0, "new_bonds_angstrom": {"Si102–N263": 1.86, "Si104–H264": 1.48, "Si114–O235": 1.63, "Si114–O252": 1.67, "Si114–N263": 1.74, "Si119–N263": 1.85}, "broken_bonds_angstrom": {"Si94–Si102": 2.69, "Si102–Si114": 3.08, "Si104–Si114": 3.5}}, {"eV_higher": 0.64, "net_spin_moment_mu_B": 0, "new_bonds_angstrom": {"Si102–H264": 1.49, "Si104–N263": 1.88, "Si114–O235": 1.64, "Si114–O252": 1.67, "Si114–N263": 1.73, "Si119–N263": 1.86}, "broken_bonds_angstrom": {"Si102–Si114": 4.04, "Si104–Si114": 2.89}}, {"eV_higher": 0.77, "net_spin_moment_mu_B": 0, "new_bonds_angstrom": {"Si102–N263": 2.04, "Si104–N263": 1.99, "Si114–O235": 1.64, "Si114–O252": 1.65, "Si114–N263": 1.84, "N263–H264": 1.05}, "broken_bonds_angstrom": {"Si102–Si114": 3.4, "Si104–Si114": 3.08}}, {"eV_higher": 0.82, "net_spin_moment_mu_B": 0, "new_bonds_angstrom": {"Si114–O235": 1.62, "Si114–O252": 1.66, "Si114–N263": 1.72, "Si119–N263": 1.76, "N263–H264": 1.02}, "broken_bonds_angstrom": {"Si102–Si114": 3.91, "Si104–Si114": 3.42}}, {"eV_higher": 0.87, "net_spin_moment_mu_B": 2, "new_bonds_angstrom": {"Si104–N263": 1.76, "Si114–O235": 1.65, "Si114–O252": 1.65, "Si114–N263": 1.72, "N263–H264": 1.03}, "broken_bonds_angstrom": {"Si102–Si114": 4.13, "Si104–Si114": 3.09}}, {"eV_higher": 1.72, "net_spin_moment_mu_B": 0, "new_bonds_angstrom": {"Si114–Si158": 2.35, "Si114–O235": 1.86, "Si114–O252": 1.64, "Si114–N263": 1.62, "Si119–N263": 1.66, "Si125–O235": 1.74, "O235–H264": 1.02}, "broken_bonds_angstrom": {"Si102–Si114": 4.27, "Si104–Si114": 3.99, "Si114–Si125": 3.39, "Si158–O235": 3.4}}, {"eV_higher": 2.03, "net_spin_moment_mu_B": 0, "new_bonds_angstrom": {"Si114–Si158": 2.36, "Si114–O235": 1.65, "Si114–O252": 1.87, "Si114–N263": 1.6, "Si119–N263": 1.66, "Si125–O235": 1.64, "O252–H264": 0.97}, "broken_bonds_angstrom": {"Si102–Si114": 3.96, "Si104–Si114": 3.73, "Si114–Si125": 3.14, "Si158–O235": 3.29}}, {"eV_higher": 2.31, "net_spin_moment_mu_B": 0, "new_bonds_angstrom": {"Si114–Si158": 2.35, "Si114–O235": 1.66, "Si114–O252": 1.66, "Si114–N263": 1.63, "Si119–N263": 1.66, "Si125–O235": 1.63, "O189–H264": 0.97}, "broken_bonds_angstrom": {"Si102–Si114": 3.99, "Si104–Si114": 3.69, "Si114–Si125": 3.17, "Si158–O235": 3.21}}, {"eV_higher": 2.36, "net_spin_moment_mu_B": 0, "new_bonds_angstrom": {"Si114–Si158": 2.36, "Si114–O235": 1.66, "Si114–O252": 1.67, "Si114–N263": 1.63, "Si119–N263": 1.66, "Si125–O235": 1.63, "O246–H264": 0.97}, "broken_bonds_angstrom": {"Si102–Si114": 3.98, "Si104–Si114": 3.68, "Si114–Si125": 3.16, "Si158–O235": 3.18}}, {"eV_higher": 4.12, "net_spin_moment_mu_B": 0, "new_bonds_angstrom": {"Si114–O235": 1.74, "Si114–N263": 2.0, "Si119–N263": 1.97, "O252–N263": 1.47, "N263–H264": 1.03}, "broken_bonds_angstrom": {"Si104–Si114": 2.67}}]}, "charge −1": {"HSE06": [{"eV_higher": 0.26, "net_spin_moment_mu_B": 1, "new_bonds_angstrom": {"Si104–H264": 1.48, "Si114–Si158": 2.35, "Si114–O235": 1.67, "Si114–O252": 1.67, "Si114–N263": 1.64, "Si119–N263": 1.64, "Si125–O235": 1.61}, "broken_bonds_angstrom": {"Si102–Si114": 4.2, "Si104–Si114": 3.95, "Si114–Si125": 3.16, "Si158–O235": 3.24}}], "r²SCAN": [{"eV_higher": 0.17, "net_spin_moment_mu_B": 1, "new_bonds_angstrom": {"Si104–H264": 1.48, "Si114–Si158": 2.35, "Si114–O235": 1.67, "Si114–O252": 1.67, "Si114–N263": 1.64, "Si119–N263": 1.65, "Si125–O235": 1.61}, "broken_bonds_angstrom": {"Si102–Si114": 4.2, "Si104–Si114": 3.95, "Si114–Si125": 3.16, "Si158–O235": 3.24}}, {"eV_higher": 0.59, "net_spin_moment_mu_B": 1, "new_bonds_angstrom": {"Si114–O235": 1.63, "Si114–O252": 1.66, "Si114–N263": 1.71, "Si119–N263": 1.75, "N263–H264": 1.03}, "broken_bonds_angstrom": {"Si102–Si114": 3.76, "Si104–Si114": 3.35}}, {"eV_higher": 0.66, "net_spin_moment_mu_B": 1, "new_bonds_angstrom": {"Si114–O235": 1.66, "Si114–O252": 1.66, "Si114–N263": 1.74, "Si119–N263": 1.74, "N263–H264": 1.02}, "broken_bonds_angstrom": {"Si102–Si114": 3.76, "Si104–Si114": 3.04}}, {"eV_higher": 0.75, "net_spin_moment_mu_B": 1, "new_bonds_angstrom": {"Si102–H264": 1.49, "Si114–O235": 1.64, "Si114–O252": 1.68, "Si114–N263": 1.64, "Si119–N263": 1.66}, "broken_bonds_angstrom": {"Si102–Si114": 3.93, "Si104–Si114": 3.34}}, {"eV_higher": 0.81, "net_spin_moment_mu_B": 1, "new_bonds_angstrom": {"Si104–H264": 1.48, "Si114–O235": 1.64, "Si114–O252": 1.68, "Si114–N263": 1.65, "Si119–N263": 1.66}, "broken_bonds_angstrom": {"Si102–Si114": 3.74, "Si104–Si114": 3.53}}, {"eV_higher": 0.87, "net_spin_moment_mu_B": 1, "new_bonds_angstrom": {"Si104–N263": 1.75, "Si114–O235": 1.66, "Si114–O252": 1.66, "Si114–N263": 1.71, "N263–H264": 1.05}, "broken_bonds_angstrom": {"Si102–Si114": 3.88, "Si104–Si114": 3.09}}, {"eV_higher": 2.0, "net_spin_moment_mu_B": 1, "new_bonds_angstrom": {"Si114–Si158": 2.35, "Si114–O235": 1.64, "Si114–O252": 1.87, "Si114–N263": 1.6, "Si119–N263": 1.65, "Si125–O235": 1.63, "O252–H264": 0.97}, "broken_bonds_angstrom": {"Si102–Si114": 3.96, "Si104–Si114": 3.74, "Si114–Si125": 3.14, "Si158–O235": 3.25}}, {"eV_higher": 2.3, "net_spin_moment_mu_B": 1, "new_bonds_angstrom": {"Si114–Si158": 2.34, "Si114–O235": 1.65, "Si114–O252": 1.65, "Si114–N263": 1.63, "Si119–N263": 1.66, "Si125–O235": 1.62, "O189–H264": 0.97}, "broken_bonds_angstrom": {"Si102–Si114": 3.98, "Si104–Si114": 3.68, "Si114–Si125": 3.18, "Si158–O235": 3.17}}, {"eV_higher": 2.38, "net_spin_moment_mu_B": 1, "new_bonds_angstrom": {"Si114–Si158": 2.35, "Si114–O235": 1.65, "Si114–O252": 1.66, "Si114–N263": 1.63, "Si119–N263": 1.66, "Si125–O235": 1.62, "O246–H264": 0.97}, "broken_bonds_angstrom": {"Si102–Si114": 3.97, "Si104–Si114": 3.68, "Si114–Si125": 3.16, "Si158–O235": 3.14}}]}, "charge −2": {"r²SCAN": [{"eV_higher": 0.39, "net_spin_moment_mu_B": 0, "new_bonds_angstrom": {"Si114–O235": 1.69, "Si114–O252": 1.68, "Si114–N263": 1.75, "Si119–N263": 1.73, "N263–H264": 1.02}, "broken_bonds_angstrom": {"Si102–Si114": 3.44, "Si104–Si114": 2.88}}, {"eV_higher": 0.66, "net_spin_moment_mu_B": 0, "new_bonds_angstrom": {"Si102–H264": 1.49, "Si114–O235": 1.66, "Si114–O252": 1.68, "Si114–N263": 1.64, "Si119–N263": 1.65}, "broken_bonds_angstrom": {"Si102–Si114": 3.87, "Si104–Si114": 3.13}}, {"eV_higher": 0.79, "net_spin_moment_mu_B": 0, "new_bonds_angstrom": {"Si104–N263": 1.73, "Si114–O235": 1.66, "Si114–O252": 1.65, "Si114–N263": 1.7, "N263–H264": 1.04}, "broken_bonds_angstrom": {"Si102–Si114": 3.89, "Si104–Si114": 3.11}}]}}, "run_times": ["r²SCAN relaxation in our DFT code, 33 runs (262 to 263 atoms): 54 to 622 s each on 16 vCPUs (AMD EPYC, AMD EPYC 9755, AMD EPYC 9R45, Intel Xeon, Intel Xeon 6975P-C, Intel Xeon Platinum 8259CL, Intel Xeon Platinum 8375C).", "search of the defect's forms with the learned potential PET-MAD, 6 runs (262 to 263 atoms): 243 to 876 s each on 16 vCPUs (AMD EPYC, Intel Xeon).", "r²SCAN single point with a search for lower states in our DFT code, 4 runs (262 to 263 atoms): 115 to 527 s each on 16 vCPUs (AMD EPYC, AMD EPYC 9755, Intel Xeon 6975P-C).", "r²SCAN rough single points on the proposed forms in our DFT code, 17 runs (262 to 263 atoms): 28 to 316 s each on 16 vCPUs (AMD EPYC, AMD EPYC 9755, Intel Xeon, Intel Xeon 6975P-C, Intel Xeon Platinum 8259CL, Intel Xeon Platinum 8488C).", "r²SCAN relaxation in our DFT code, 97 runs (262 to 263 atoms): 10 to 54 s each on one H100.", "relaxations with a learned potential, and not DFT, 26 runs (262 to 263 atoms): 5 to 14 s each on one shared H100.", "r²SCAN single point with a search for lower states in our DFT code, 15 runs (262 to 263 atoms): 12 to 20 s each on one H100.", "HSE06 relaxation in our DFT code (262 atoms): 19 s on one H200.", "HSE06 single point with a search for lower states in our DFT code (262 atoms): 33 s on one H200.", "HSE06 relaxation in our DFT code, 17 runs (262 to 263 atoms): 15 to 34 s each on one H100.", "HSE06 single point with a search for lower states in our DFT code, 9 runs (262 to 263 atoms): 36 to 51 s each on one H100.", "HISS single point with a search for lower states in our DFT code, 9 runs (262 to 263 atoms): 49 to 63 s each on one H100.", "HISS single point with a search for lower states in our DFT code (262 atoms): 62 s on one H200.", "TASK single point with a search for lower states in our DFT code, 9 runs (262 to 263 atoms): 12 to 30 s each on one H100.", "TASK single point with a search for lower states in our DFT code (262 atoms): 135 s on 16 vCPUs (AMD EPYC).", "r²SCAN displacements of hydrogen in our DFT code (263 atoms): 531 s on 16 vCPUs (Intel Xeon 6975P-C).", "HSE06 relaxation in our DFT code, 4 runs (263 atoms): 474 to 1,017 s each on 16 vCPUs (Intel Xeon, Intel Xeon 6975P-C).", "HSE06 single point with a search for lower states in our DFT code, 3 runs (263 atoms): 646 to 756 s each on 32 vCPUs (AMD EPYC, Intel Xeon)."]}